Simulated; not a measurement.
{"formula": "Ba2CuTe2F2", "space_group": "P-4m2", "property": "optical response and colour of a metal", "method": {"name": "r²SCAN+rVV10", "program": "dft", "known_error": "In our tests on 21 metals, its reflectance near 633 nm missed the measured one by 4 percentage points in the median, but by 19 to 28 in copper, TiN and AuAl₂, and in an earlier test by 38 in VN."}, "notes": ["The spectrum is that of independent particles, without local fields or spin–orbit coupling. The free electrons' damping isn't calculated, but taken as 0.1 eV. The transitions between bands are smeared by 0.1 eV, and their lifetimes, which would smooth peaks and dips, are left out.", "A reflectance is a flat surface's at normal incidence, and the colour is that of its mirror reflection in daylight. They and ε are means over polarisations. The film is free-standing and has that mean ε, and the sunlight is AM1.5G. The sphere is far smaller than the wavelength, and a value for a range is a mean over photon energy. The dip is the lowest clear local minimum from 390 to 750 nm, and its place is only rough.", "The lowest plasmon is taken as the first energy at which ε₁ rises through zero with an ε₂ under 2, or under 5 if that zero is sharp. The strongest peak of energy loss can lie far higher."], "caution": "The crystal's structure or ground state is in some doubt; see the notes after the results.", "structure": {"cell": {"a": 4.485, "c": 8.674}, "sites": [["Ba", "2g", 0, 0.5, 0.3359], ["Cu", "1a", 0, 0, 0], ["Te", "2g", 0, 0.5, 0.8532], ["F", "1c", 0.5, 0.5, 0.5], ["F", "1d", 0, 0, 0.5]], "relaxed_in": "r²SCAN+rVV10", "starting_structure": "a calculated one from the Open Quantum Materials Database"}, "values": {"unscreened_plasma_energy_of_free_electrons_eV": 2.13, "least_unscreened_plasma_energy_over_polarisations_eV": 0.44, "polarisation_of_plasmon_and_onset": "across c", "lowest_plasmon_eV": 1.06, "interband_onset_eV": null, "width_of_clear_window_above_plasmon_eV": 0.3, "reflectance_percent": {"450 nm": 18, "550 nm": 12, "633 nm": 16, "650 nm": 15}, "permittivity_at_633_nm": {"ε1": 4.5, "ε2": 2.1}, "dip_in_reflectance": {"wavelength_nm": 510, "reflectance_percent": 11}, "interband_ε2": {"0.5 eV": 1.4, "0.75 eV": 0.28, "1 eV": 0.04, "1.25 eV": 0.48, "1.5 eV": 1.8, "2 eV": 2.3, "3 eV": 1.1, "5 eV": 7.0}, "colour_CIELAB": {"L*": 43, "a*": 12, "b*": -8, "C*": 15}, "sunlight_absorbed_by_an_opaque_piece_percent": 78, "daylight_through_a_10_nm_film_percent": 82, "width_of_hyperbolic_range_eV": 0.61, "absorption_of_a_small_sphere_in_water_um2_per_um3": {"400 to 700 nm": 4.8, "700 to 1350 nm": 5.9}, "mean_interband_ε2_from_800_to_2500_nm": 0.59}, "ground_state": {"method": "r²SCAN+rVV10", "program": "dft", "energy_above_hull_meV_per_atom": 33, "magnetic_order": "none"}, "notes_on_the_results": {"notes": ["The free electrons' plasma energy is 2.13 eV (2.6 across c and 0.4 along c). The plasmon is given for light polarised across c, where the crystal conducts best. With the transitions between bands, the lowest plasmon lies at 1.06 eV, where that polarisation's ε₁ rises through zero and ε₂, with the free electrons' part, is 0.68. By axis, the lowest plasmons are: 1.06 eV across c and none under 8 eV (a zero at 7.99 eV is too damped) along c.", "Up to 8 eV, the mean ε₂ of the transitions between bands has local peaks of 3.0 at 1.7 eV and 9.0 at 4.6 eV. For light polarised across c, the ε₂ of the transitions between bands is already over 1 at 0.3 eV, the lowest energy that is looked at, so no onset is given. But it falls under 1 higher up. Counting only energies below 5 eV, it stays there longest from 0.56 eV, and that stretch ends at 1.36 eV. It stays under 1 from the plasmon up to 1.36 eV, which is a clear window of 0.30 eV.", "At 633 nm, depending on the polarisation, it reflects 13% across c and 20% along c, a contrast of 6 points by the unrounded values.", "Between 0.5 and 5 eV, a small sphere of it in water absorbs with its most prominent peak at 0.89 eV, where its cross-section for each volume is 65 μm² per μm³ and ε is −3.4 + 0.96i for the polarisation that absorbs most. The sphere's plasmon needs ε₁ near −3.5 and a small ε₂.", "From 0.40 eV to 1.01 eV the crystal is hyperbolic: ε₁ is negative for one polarisation and positive for another, and in both larger in size than ε₂. The loss matters least at 0.80 eV, where ε is −6.1 + 1.4i across c and 5.1 + 0.10i along c. Its lower end is set by the positive ε₁, and just beyond it ε is 2.8 + 2.9i along c. Its upper end is set by the negative ε₁, and just beyond it ε is −0.68 + 0.70i across c.", "The remaining notes are on the crystal's structure and ground state.", "Spin–orbit coupling takes the ground state's density of states at the Fermi level from 0.54 to 0.38 per eV per atom. So large a change may come from a sharp peak, and is then unreliable."]}, "run_times": {"this_property": ["r²SCAN+rVV10 single point with independent-particle optics (7 atoms, 384 k-points, 192-point k-mesh for the optics, 102 bands, k·p interpolation between the k-points): 87 s on 4 vCPUs (AMD EPYC)."]}}